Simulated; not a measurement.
{"film": "amorphous In–Zn oxide (In:Zn = 1:1)", "defect": "an added H₂ molecule", "series": "H₂ molecules in amorphous In–Zn oxide (In:Zn = 1:1), from site to site", "method": "Plane-wave PAW DFT in our DFT code, at the one k-point (¼, ¼, ¼) and at the film's own fixed lattice. r²SCAN found the structures, with the middle of a smooth cutoff at 330 eV in the searches and then at 540 eV. HSE06, DD-PBE0 and HISS are single points at those structures, at 510 eV. DD-PBE0 has 1/ε∞ = 0.248 of exact exchange, by the film's calculated ε∞, and HISS is a double range-separated hybrid. An even number of electrons was relaxed without spin, and then tested for a lower magnetic state in r²SCAN, but in the hybrids only at saddles with a narrow gap. \"HSE06, relaxed\" is no single point, but has each structure converged again in HSE06. At each charge DFT relaxed starting structures about the site, and for a full shell that stayed there a learned potential proposed more. The lowest form at the site was taken, which needn't be the lowest in the cell. Where hops were searched, it then settled, step by step, into any lower minimum that it reaches with its electrons kept, either over less than 0.2 eV or, if that minimum is no hop away, by a way no higher than its lowest hop. Values are for the settled form unless they say otherwise. Only intact H₂ was searched, and a split pair may lie lower. Its turning is treated as a harmonic vibration, which is crude in a wide void. A formation energy has the Fermi level at the conduction edge, counts O from ½O₂ and H from ½H₂ at rest, and has Kumagai and Oba's correction for a charge's images. A level (q/q′) is the Fermi level at which those charges tie. Levels are counted from the same method's conduction edge in the perfect cell, with its atoms at rest, so a negative one is in the gap and a positive one in the band. That edge is at Γ, from a 2×2×2 mesh. Electrons that spread over more than a quarter of the atoms are the band's, and give no value. Atoms' shares and charges, lengths and harmonic wavenumbers are r²SCAN's. A free energy adds the ideal gas and three modes for each atom that comes or goes, and no other change in the film's vibrations or edges. To see whether the glass itself had relaxed, each full shell's form was undone, with any missing O put back in the best of up to 25 holes. A form one hop away wasn't, and may include such a gain. It's the end of one of the lowest few hops, and others may end lower. In, Ga and Zn count as bonded to O within 2.65, 2.35 and 2.5 Å, and to H within 2.45, 2.2 and 2.25. A bond to O is broken or made if it passes that by 0.15 Å on both sides. Coordinates are in Å from the O, the vacant site, the H or the middle of two H.", "film's_making": "The film is modelled by 7 cubic, periodic and stoichiometric cells of 162 atoms, with no surface and no hydrogen of their own. A learned potential cooled each from a melt, at 10 K/ps from 1,900 to 700 K, at no pressure. 5 more of this film's cells were dropped for beginning to crystallise. r²SCAN relaxed the cells to zero pressure, though a cube keeps a shear stress of about 1 GPa, and aged them: it put a vacancy (neutral, and +2) or a proton at each O, or a hydride beside each metal atom, relaxed, undid that and relaxed again, and kept any form that was over 0.04 eV lower with no O–O or metal–metal bond. A wider search can still find lower ones. A sputtered or ALD film isn't made so, and its structure may differ.", "known_errors": "At 34 sites r²SCAN's search was repeated with twice the effort and another seed. Of their 60 forms, 49 kept their energy within 0.05 eV. Seven came out lower, by up to 0.4 eV (about 30% of r²SCAN's gap), and four higher, by up to 0.75. Forms in five compositions were relaxed again in cells eight times as large, in r²SCAN at the lower cutoff and with no new search. Some bare vacancies then gave their electrons to the band, and fell by 0.4 to 1.5 eV (30% of r²SCAN's gap or more), so the small cell can hold forms that a film wouldn't. They were all three neutral ones whose filled level lay within 0.3 eV of the conduction edge, three of 13 from there to 0.7, and seven of nine at +1 within 0.6, but none of 13 deeper forms. With electrons kept at the defect, 39 levels moved by 0.05 eV (root mean square; 4% of that gap), and 81 formation energies by 0.06, but 20 others, in which more than five atoms move over 0.5 Å, by 0.18 (15%). At the same structures, 16 r²SCAN levels differed in VASP by 0.04 eV, and 40 formation energies by 0.07 (root mean squares; 3 and 5% of the gap). From each method's conduction edge, 29 levels lay on average 0.57 eV higher in r²SCAN than in the RPA with G₀W₀'s edge, and 0.40 higher in HSE06 (19 and 14% of G₀W₀'s gap). DD-PBE0's and HISS's differed from the RPA's by 2 and 5% of it (root mean squares), though their gaps are 17% wider.", "lab_check": "We found no measured energy of H₂ in such a film, so that is unchecked. In crystalline ZnO, r²SCAN's harmonic H–H stretch was 1.4% under the one that measured lines imply.", "cell": {"atoms": "In36 Zn36 O90", "side_Å": 12.81, "film's_density_g/cm³": 6.32}, "site": "cell 7, site 111, an O that was chosen beside its cell's widest void", "cell's_gap_eV": {"r²SCAN": 0.79, "HSE06": 1.88, "DD-PBE0": 2.55, "HISS": 2.76, "HSE06, relaxed": 1.96}, "charges": [{"charge": "0", "starting_structures": "33, of which 8 went to another place or bonding", "hydrogen_is": "H₂", "hydrogen": [{"nearest_O_Å": 2.388, "its_metals": "In at 2.37 Å (5 O)", "other_H_Å": 0.753, "Bader_charge_e": -0.05}, {"nearest_O_Å": 2.388, "other_H_Å": 0.753, "Bader_charge_e": 0.04}], "from_the_chosen_site_Å": 2.65, "film's_change": {"furthest_move": "O by 0.10 Å"}, "atoms_within_3.5_Å_xyz": "H -0.19 -0.11 -0.31; H 0.19 0.12 0.31; In -0.50 2.00 -1.32; O 0.49 -2.49 0.93; O -0.23 -1.26 -2.40; O 0.90 0.28 2.58; In 1.08 -2.38 -1.09; O -2.36 0.27 1.56; O 2.81 0.46 0.20; O -2.23 0.86 -1.67; Zn 1.97 1.70 1.39; O 0.93 2.81 0.06; Zn 1.43 -1.54 2.32; Zn -1.02 0.71 2.96; In -2.65 -1.68 1.16; O -2.25 -2.48 -0.64; In 2.75 0.94 -1.80; O 1.15 1.94 -2.59", "H's_wavenumbers_cm⁻¹": [4203, 686, 469, 422, 315, 273], "formation_energy_eV": {"r²SCAN": 0.13, "HSE06": 0.22, "DD-PBE0": 0.21, "HISS": 0.11, "HSE06, relaxed": 0.22}, "to_add_for_a_free_energy_eV": {"for its H, against 0.05 bar of H₂": {"100 °C": 0.59, "250 °C": 0.8, "400 °C": 1.0}}}], "note_on_the_runs": "A run of rough relaxations has up to four, with the time of all and the steps of the longest.", "run_times": ["rough r²SCAN relaxations of a search, in our DFT code, 10 runs (162 to 164 atoms): 55 to 493 s each on 8 vCPUs (AMD EPYC).", "relaxations with a learned potential, and not DFT (164 atoms): 7 s on one shared H100.", "r²SCAN relaxation and single point, in our DFT code (164 atoms): 173 s on 8 vCPUs (AMD EPYC).", "single points in HSE06, DD-PBE0, HISS, with the search for lower states, in our DFT code, 2 runs (162 to 164 atoms): 35 to 60 s each on one H200.", "HSE06 relaxation and single point, in our DFT code, 2 runs (162 to 164 atoms): 21 to 26 s each on one H200.", "r²SCAN force constants by finite differences, in our DFT code (164 atoms): 510 s on 8 vCPUs (AMD EPYC).", "the molecule H₂ in each method, in our DFT code (2 atoms): 56 s on one H200.", "rough r²SCAN relaxations of a search, in our DFT code (162 atoms): 11 s on one H200.", "r²SCAN relaxation and single point, in our DFT code (162 atoms): 11 s on one H200.", "single points in r²SCAN, HSE06, DD-PBE0, HISS, with the search for lower states, in our DFT code (162 atoms): 129 s on one H200.", "single points in HSE06, with the search for lower states, in our DFT code (162 atoms): 36 s on one H200."]}